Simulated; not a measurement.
{"formula": "BaBi2F8", "space_group": "C2/m", "property": "refractive index and optical absorption", "method": {"name": "r²SCAN by independent particles, moved to HSE06's gap, without excitons, local fields, phonons or spin–orbit coupling", "program": "dft", "known_error": "In our tests on 54 crystals with direct gaps over 1.2 eV, it missed the refractive index measured below the gap by 3% on average, while Abbe numbers were about a quarter too high, and absorption near the edge was often only half the measured."}, "notes": ["If p, d or f levels of Bi form a band edge, spin–orbit coupling mixes them, which can brighten a weak or forbidden transition, though not one that parity forbids, and can shrink the spread between polarisations.", "The onsets share the error of HSE06's gap. In our tests on 56 compounds of Tl, Pb or Bi, HSE06 without spin–orbit coupling missed the measured gap by 0.5 eV on average, and was usually too wide.", "Coordinates of k are in the reciprocal axes of the conventional cell.", "The remaining notes are on the crystal's structure and ground state.", "Without spin–orbit coupling, the gap in r²SCAN of a compound of Pb, Bi or Po can be far wider than the real one, as it is in PbTe and Bi₂Te₃.", "With spin–orbit coupling a gap in r²SCAN is usually too narrow, so it needn't be nearer the real one than the gap without."], "caution": "Some of these results are doubtful; see the notes after them.", "structure": {"cell": {"a": 7.189, "b": 10.806, "c": 4.374, "beta": 100.86}, "sites": [["Ba", "2a", 0, 0, 0], ["Bi", "4h", 0, 0.3235, 0.5], ["F", "4g", 0, 0.2511, 0], ["F", "4i", 0.3826, 0, 0.2082], ["F", "8j", 0.1857, 0.1365, 0.5649]], "relaxed_in": "r²SCAN", "starting_structure": "a calculated one, made by putting other elements into a structure from the Materials Project or the Crystallography Open Database and relaxing it with the learned potential PET-OMat"}, "values": {"refractive_index_at_long_wavelengths": 1.74, "electronic_permittivity": 3.02, "refractive_index_at_589_nm": 1.76, "refractive_index_at_589_nm_by_polarisation": {"at 43° from c": 1.75, "at 32° from a": 1.77, "along b": 1.77}, "birefringence_at_long_wavelengths": 0.02, "birefringence_at_589_nm": 0.018, "abbe_number": 44, "onset_of_direct_absorption_at_1_per_μm_eV": 6.31, "onset_above_band_gap_eV": 0.57, "onset_of_direct_absorption_at_10_per_μm_eV": 6.36, "direct_absorption_at_589_nm_per_μm": 0, "efficiency_of_an_ideal_solar_cell_0.5_μm_thick_by_direct_absorption_percent": 0.0}, "ground_state": {"method": "r²SCAN", "program": "dft", "energy_above_hull_meV_per_atom": 4, "magnetic_order": "none"}, "notes_on_the_results": {"notes": ["Every transition is moved up by 0.85 eV, which makes the least direct gap 5.81 eV, as in HSE06. The band gap in HSE06 is 5.73 eV, and without phonons nothing is absorbed between the two.", "The transition across r²SCAN's least direct gap, at a point near k = (0.23, 0, −0.52), is forbidden or nearly so: its Kane energy 2|p|²/m is under 0.01 eV. The first transition at that point whose mean Kane energy is 1 eV or more lies 0.61 eV higher.", "Direct absorption that is under 1 per μm, but can still matter in a thick piece, begins at the least direct gap of 5.81 eV.", "Some polarisation reaches 1 per μm at 6.16 eV, and at 6.42 eV all of them do, a spread of 0.25 eV. The first polarisation lies at 50° from c and the last along b, 90° apart. In between, the strongest absorption falls back to 1.3 per μm, at 6.28 eV.", "Up to 13 eV, the mean ε₂, smoothed, has peaks of 1.4 at 6.5 eV, 3.9 at 7.2 eV and 4.3 at 9.2 eV.", "Spin–orbit coupling, which is left out, narrows the least direct gap by 0.83 eV, and may move the onsets by as much."]}, "run_times": {"this_property": ["HSE06 single point with band energies (11 atoms, 36 k-points, bands at 6 k-points): 14 s on 16 vCPUs (AMD EPYC).", "r²SCAN single point with independent-particle optics, 2 runs (11 atoms, 120 k-points): 12 s (1 k-point for the optics, 28 empty bands) and 4.5 min (41 empty bands) on 4 vCPUs (AMD EPYC).", "Together these used 23 vCPU-minutes."]}}